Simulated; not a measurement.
{"series": "A metal's adatom takes a ligand from the terrace and desorbs (the metal and its face: W on W(110); the atoms of that element that it already has: 1; its other ligands, which are O atoms: 2; the atoms of that element on the cell's terrace: 1)", "what_changes": "the element that it takes", "about": "These values are gathered from the members' own records, and the series may have further members that aren't given here. A pair of members is compared in the methods that have both. The methods disagree on it if two put it in opposite orders, each by more than any stated margin, and it's otherwise too close to tell if one is within that margin. Signs are counted likewise. A percentage is null where the mean size is within the margin. Agreement between methods doesn't show that they're right.", "quantities": [{"quantity": "the barrier to the ligand's uptake, from the lowest earlier minimum, in eV", "methods_and_checks": ["Plane-wave PAW DFT on slabs in the DFT code, with no zero-point terms. A learned potential proposed the structures, r²SCAN+rVV10 converged them, and any other method is a single point on those. This sort of step hasn't been checked against measurements. In a related check of 14 measured bonds of H, O, Cl and I atoms to metals, r²SCAN+rVV10 overbound by a mean 12% (28% in the four with a halogen), where RPBE erred by 5%. RPBE has no dispersion term, so can put a state that dispersion binds, as it does a large adsorbed molecule, far too high. The methods' agreement is therefore also counted without it. Each member's path starts from just one arrangement. So a difference of several tenths of an eV, or as much as a barrier itself, may only reflect the side from which the ligand comes, or a missed path."], "members": [{"member": "F", "note": "It counts from a form of the surface 0.10 eV below the prepared one. The barrier's saddle is that of the approach across the terrace, with the new bond's atoms still 3.3 Å apart. The barrier counts from before a move of 3.5 Å to the path's start, whose own saddle wasn't located. ", "r²SCAN+rVV10": 0.35, "rev-vdW-DF2": 0.24, "RPBE": -0.05}, {"member": "Cl", "note": "It counts from a form of the surface 0.14 eV below the prepared one.", "r²SCAN+rVV10": 0.75, "rev-vdW-DF2": 0.62, "RPBE": 0.39}], "agreement": {"margin": 0.03, "all methods but RPBE": {"on_each_member's_sign": {"agree": 2, "disagree": 0}, "on_each_pair's_order": {"agree": 1, "disagree": 0}}, "all methods": {"on_each_member's_sign": {"agree": 1, "disagree": 1}, "on_each_pair's_order": {"agree": 1, "disagree": 0}}, "rev-vdW-DF2 against r²SCAN+rVV10": {"on_each_member's_sign": {"agree": 2, "disagree": 0}, "on_each_pair's_order": {"agree": 1, "disagree": 0}, "mean_difference": -0.12, "mean_absolute_difference_as_percent_of_the_mean_size": 21.8, "mean_absolute_difference_in_changes_between_members_as_percent_of_their_mean_size": 5.0}, "RPBE against r²SCAN+rVV10": {"on_each_member's_sign": {"agree": 1, "disagree": 1}, "on_each_pair's_order": {"agree": 1, "disagree": 0}, "mean_difference": -0.38, "mean_absolute_difference_as_percent_of_the_mean_size": 69.1, "mean_absolute_difference_in_changes_between_members_as_percent_of_their_mean_size": 10.0}}}, {"quantity": "the reaction energy of the ligand's uptake, to the lowest adsorbed product found, in eV", "methods_and_checks": ["Plane-wave PAW DFT on slabs in the DFT code, with no zero-point terms. A learned potential proposed the structures, r²SCAN+rVV10 converged them, and any other method is a single point on those. This sort of step hasn't been checked against measurements. In a related check of 14 measured bonds of H, O, Cl and I atoms to metals, r²SCAN+rVV10 overbound by a mean 12% (28% in the four with a halogen), where RPBE erred by 5%. RPBE has no dispersion term, so can put a state that dispersion binds, as it does a large adsorbed molecule, far too high. The methods' agreement is therefore also counted without it."], "members": [{"member": "F", "note": "It counts from a form of the surface 0.10 eV below the prepared one.", "r²SCAN+rVV10": 0.09, "rev-vdW-DF2": 0.02}, {"member": "Cl", "note": "It counts from a form of the surface 0.14 eV below the prepared one.", "r²SCAN+rVV10": 0.69, "rev-vdW-DF2": 0.56, "RPBE": 0.36}]}, {"quantity": "the desorption energy of the lowest adsorbed product found, in eV", "methods_and_checks": ["Plane-wave PAW DFT on slabs in the DFT code, with no zero-point terms. A learned potential proposed the structures, r²SCAN+rVV10 converged them, and any other method is a single point on those. This sort of step hasn't been checked against measurements. In a related check of 14 measured bonds of H, O, Cl and I atoms to metals, r²SCAN+rVV10 overbound by a mean 12% (28% in the four with a halogen), where RPBE erred by 5%. RPBE has no dispersion term, so can put a state that dispersion binds, as it does a large adsorbed molecule, far too high. The methods' agreement is therefore also counted without it."], "members": [{"member": "F", "r²SCAN+rVV10": 4.39, "rev-vdW-DF2": 3.85, "RPBE": 2.51}, {"member": "Cl", "r²SCAN+rVV10": 4.74, "rev-vdW-DF2": 4.24, "RPBE": 2.71}], "agreement": {"margin": 0.03, "all methods but RPBE": {"on_each_member's_sign": {"agree": 2, "disagree": 0}, "on_each_pair's_order": {"agree": 1, "disagree": 0}}, "all methods": {"on_each_member's_sign": {"agree": 2, "disagree": 0}, "on_each_pair's_order": {"agree": 1, "disagree": 0}}, "rev-vdW-DF2 against r²SCAN+rVV10": {"on_each_member's_sign": {"agree": 2, "disagree": 0}, "on_each_pair's_order": {"agree": 1, "disagree": 0}, "mean_difference": -0.52, "mean_absolute_difference_as_percent_of_the_mean_size": 11.4, "mean_absolute_difference_in_changes_between_members_as_percent_of_their_mean_size": 11.4}, "RPBE against r²SCAN+rVV10": {"on_each_member's_sign": {"agree": 2, "disagree": 0}, "on_each_pair's_order": {"agree": 1, "disagree": 0}, "mean_difference": -1.96, "mean_absolute_difference_as_percent_of_the_mean_size": 42.8, "mean_absolute_difference_in_changes_between_members_as_percent_of_their_mean_size": 42.9}}}, {"quantity": "the reaction energy, to the product in the gas, in eV", "methods_and_checks": ["Plane-wave PAW DFT on slabs in the DFT code, with no zero-point terms. A learned potential proposed the structures, r²SCAN+rVV10 converged them, and any other method is a single point on those. This sort of step hasn't been checked against measurements. In a related check of 14 measured bonds of H, O, Cl and I atoms to metals, r²SCAN+rVV10 overbound by a mean 12% (28% in the four with a halogen), where RPBE erred by 5%. RPBE has no dispersion term, so can put a state that dispersion binds, as it does a large adsorbed molecule, far too high. The methods' agreement is therefore also counted without it."], "members": [{"member": "F", "note": "It counts from a form of the surface 0.10 eV below the prepared one.", "r²SCAN+rVV10": 4.48, "rev-vdW-DF2": 3.87, "RPBE": 2.34}, {"member": "Cl", "note": "It counts from a form of the surface 0.14 eV below the prepared one.", "r²SCAN+rVV10": 5.43, "rev-vdW-DF2": 4.8, "RPBE": 3.07}], "agreement": {"margin": 0.03, "all methods but RPBE": {"on_each_member's_sign": {"agree": 2, "disagree": 0}, "on_each_pair's_order": {"agree": 1, "disagree": 0}}, "all methods": {"on_each_member's_sign": {"agree": 2, "disagree": 0}, "on_each_pair's_order": {"agree": 1, "disagree": 0}}, "rev-vdW-DF2 against r²SCAN+rVV10": {"on_each_member's_sign": {"agree": 2, "disagree": 0}, "on_each_pair's_order": {"agree": 1, "disagree": 0}, "mean_difference": -0.62, "mean_absolute_difference_as_percent_of_the_mean_size": 12.5, "mean_absolute_difference_in_changes_between_members_as_percent_of_their_mean_size": 2.1}, "RPBE against r²SCAN+rVV10": {"on_each_member's_sign": {"agree": 2, "disagree": 0}, "on_each_pair's_order": {"agree": 1, "disagree": 0}, "mean_difference": -2.25, "mean_absolute_difference_as_percent_of_the_mean_size": 45.4, "mean_absolute_difference_in_changes_between_members_as_percent_of_their_mean_size": 23.2}}}]}